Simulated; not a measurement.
{"formula": "FeCl2·2H2O", "space_group": "C2/m", "property": "Bader charges", "method": {"name": "r²SCAN+U+rVV10 (U = 2.5 eV on Fe), with Bader's analysis of the density", "program": "our DFT code", "known_error": "In our tests on over 100 crystals, our DFT code's and VASP's mean charges of an element differed by 0.01 e in the median, and by about 0.3 e at most, in perchlorates, where our DFT code's match a calculation with all the electrons."}, "notes": ["A Bader charge is not an oxidation state: in a salt it's usually smaller, and in an alloy it also counts how the atoms share the space.", "Our own script averages the atoms' charges, and gives any maximum of the density on a bond between two like atoms of a non-metal or metalloid to those atoms.", "The remaining notes are on the crystal's structure and ground state.", "In our tests on oxides, the gap in r²SCAN with a U missed measured ones by 0.5 eV on average, and was about as often too wide as too narrow.", "r²SCAN+U+rVV10 can choose the wrong magnetic order, or give one to a crystal that really has none."], "values": {"mean_charges_e": {"Fe": 1.46, "O": -1.26, "H": 0.63, "Cl": -0.72}, "mean_basin_volumes_Å3": {"Fe": 10.3, "O": 17.1, "H": 2.0, "Cl": 28.2}}, "structure": {"cell": {"a": 7.184, "b": 8.418, "c": 3.634, "beta": 97.61}, "sites": [["Fe", "2a", 0, 0, 0], ["O", "4g", 0, 0.2437, 0], ["H", "8j", 0.0841, 0.3121, 0.1629], ["Cl", "4i", 0.2442, 0, 0.5521]], "relaxed_in": "r²SCAN+U+rVV10 (U = 2.5 eV on Fe)", "starting_structure": "a measured one from the Crystallography Open Database"}, "ground_state": {"method": "r²SCAN+U+rVV10", "program": "our DFT code", "energy_above_hull_meV_per_atom": 0, "magnetic_order": "antiferromagnetic"}, "run_times": {"this_property": ["Our DFT code, r²SCAN+U+rVV10 single point with Bader charges (18 atoms, 180 k-points, spin-polarised): 16 s on 16 vCPUs (AMD EPYC)."]}}